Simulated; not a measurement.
{"formula": "Hf4Zn2In5", "space_group": "P2/m", "property": "orbital make-up of the electronic states", "method": {"name": "r²SCAN, with Löwdin's projections of the states", "program": "our DFT code", "known_error": "In our tests on 61 crystals, our DFT code and VASP agreed within 0.05 eV on a centre and 1 point on a share nine times in ten, but another choice of orbitals often changes a share by 10 to 60% of itself, and typically moves a centre by 0.1 eV, or by 0.3 for an early metal's d and 0.7 for a metal's p."}, "notes": ["Our DFT code projects the states on free atoms' orbitals, made orthogonal by Löwdin's method, and our own script averages over energy, so counts and shares are approximate.", "A shell's centre is the mean energy of the middle 80% of its filled states, over all its element's atoms, and its marks are the means around their 10% and 90% points. Its count includes its share of the bonds, so a formally empty shell has one too.", "In our tests against measurement (in arXiv:1505.05245 and arXiv:2007.11150), r²SCAN put the d states of Zn and Cd 1.6 to 3.2 eV too high.", "Energies are from the Fermi level, and states are counted down to −17 eV. A shell may have gaps between its marks, so its centre is a mean and needn't be a level. Weight in a distant band can pull a mark far out, and the centre too.", "Densities of states are of both spins, and are converged to about 5%, except beside narrow peaks and in dips. Those at the Fermi level are averaged over about 0.1 eV, so beside a steep edge they take in its tail.", "The rest of the states lies in shells that aren't named, such as most elements' outer s, or in no orbital, as between the atoms. Most metals' empty p shells aren't projected on, so their neighbours' counts and shares take in part of that weight.", "These states are calculated without spin–orbit coupling, which would split Hf 5d and In 5p."], "structure": {"cell": {"a": 7.466, "b": 3.161, "c": 9.523, "beta": 94.89}, "sites": [["Hf", "2m", 0.2476, 0, 0.5573], ["Hf", "2m", 0.3313, 0, 0.1264], ["Zn", "2n", 0.4361, 0.5, 0.3704], ["In", "1b", 0, 0.5, 0], ["In", "2n", 0.0608, 0.5, 0.3117], ["In", "2n", 0.3214, 0.5, 0.8404]], "relaxed_in": "r²SCAN", "starting_structure": "a calculated one from the Alexandria database"}, "values": {"filled_shells": {"Hf 5d": {"electrons_per_atom": 3.3, "centre_eV": -1.98, "lower_mark_eV": -5.8, "upper_mark_eV": -0.4}, "Zn 3d": {"electrons_per_atom": 9.9, "centre_eV": -7.52, "lower_mark_eV": -7.8, "upper_mark_eV": -7.1}, "In 5s": {"electrons_per_atom": 1.0, "centre_eV": -6.21, "lower_mark_eV": -9.0, "upper_mark_eV": -2.7}, "In 5p": {"electrons_per_atom": 2.3, "centre_eV": -3.23, "lower_mark_eV": -7.4, "upper_mark_eV": -0.8}}, "states_at_the_fermi_level_per_eV_per_atom": 0.26, "mean_states_per_eV_per_atom_in_ranges_from_the_fermi_level": {"−1.5 to 0 eV": 0.62, "−0.3 to 0 eV": 0.33, "0 to 0.3 eV": 0.24, "0 to 1.5 eV": 0.45}, "shares_at_the_fermi_level_percent": {"Hf 5d": 69, "In 5p": 21, "In 5s": 2, "Zn 3d": 1, "the rest": 7}, "states_at_the_fermi_level_per_eV_per_atom_of_its_element": {"Hf 5d": 0.5, "Zn 3d": 0.012, "In 5s": 0.009, "In 5p": 0.12}}, "ground_state": {"method": "r²SCAN", "program": "our DFT code", "energy_above_hull_meV_per_atom": 12, "magnetic_order": "none"}, "notes_on_the_results": {"notes": ["Within 1.5 eV of the Fermi level the density of states, per eV and atom and averaged over about 0.1 eV, is highest (0.82) at −0.75 eV. It stays above half of that from −2.73 to −0.23 eV, which reaches beyond those 1.5 eV. Within 1.5 eV of the Fermi level it is lowest (0.23) at +0.10 eV."]}, "run_times": {"this_property": ["Our DFT code, r²SCAN single point with density of states (11 atoms, 220 k-points, 1,323-point k-mesh for the density of states): 31 s on 16 vCPUs (AMD EPYC)."]}}